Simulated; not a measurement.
{"formula": "C16H28Cl2F6P2Pd", "space_group": "P-1", "property": "effective masses", "method": {"name": "r²SCAN+rVV10 without spin–orbit coupling or phonons, as the bare bands' conductivity masses, averaged over each edge's carriers at 300 K", "program": "The DFT code and BoltzTraP2 26.3.1"}, "notes": ["A carrier's mass is the harmonic mean over directions.", "The distance to the next band is the least at one k-point, among the states within 0.1 eV of the edge.", "A density-of-states mass gives the effective density of states at 300 K, and can lie under the conductivity mass where a band isn't parabolic.", "Values are capped at 50 mₑ. A heavier mass is only rough, and the interpolation's noise can make it far too light.", "Coordinates of k are in the reciprocal axes of the conventional cell.", "The remaining notes are on the crystal's structure and ground state.", "In a crystal of molecules, the gap in r²SCAN+rVV10 was typically 35 to 45% narrower than by G₀W₀ in our tests."], "values": {"electron_mass_mₑ": 14, "electron_masses_by_direction_mₑ": {"along c": 5.0, "at 13° from a": "over 50", "at 5° from the normal to the ac plane": "over 50"}, "electron_density_of_states_mass_mₑ": 12, "effective_density_of_conduction_states_at_300_K_per_cm3": 1.1e+21, "conduction_bottom_at": "zone-boundary point k = (0, 0, 0.5)", "distance_to_the_next_conduction_band_eV": 1.41, "hole_mass_mₑ": "over 50", "hole_masses_by_direction_mₑ": {"at 2° from a": "over 50", "at 4° from the normal to the ab plane": "over 50", "normal to the ac plane": "over 50"}, "hole_density_of_states_mass_mₑ": 21, "effective_density_of_valence_states_at_300_K_per_cm3": 2.4e+21, "valence_top_at": "zone-boundary point k = (0.5, 0, 0)", "distance_to_the_next_valence_band_eV": 0.17}, "structure": {"cell": {"a": 8.051, "b": 8.07, "c": 9.014, "alpha": 81.79, "beta": 77.78, "gamma": 70.93}, "sites": [["Pd", "1a", 0, 0, 0], ["C", "2i", 0.0883, 0.216, 0.6426], ["C", "2i", 0.068, 0.6578, 0.3381], ["C", "2i", 0.2158, 0.3752, 0.9086], ["C", "2i", 0.2436, 0.788, 0.6468], ["C", "2i", 0.3342, 0.2096, 0.8319], ["C", "2i", 0.3478, 0.8891, 0.6999], ["C", "2i", 0.4549, 0.2529, 0.6871], ["C", "2i", 0.4722, 0.7726, 0.8062], ["P", "2i", 0.195, 0.0829, 0.7959], ["H", "2i", 0.1296, 0.4639, 0.833], ["H", "2i", 0.133, 0.3439, 1.0142], ["H", "2i", 0.1617, 0.8666, 0.5642], ["H", "2i", 0.1555, 0.7445, 0.7426], ["H", "2i", 0.2995, 0.4459, 0.9351], ["H", "2i", 0.3379, 0.6719, 0.5936], ["H", "2i", 0.3774, 0.3301, 0.6008], ["H", "2i", 0.3962, 0.731, 0.9123], ["H", "2i", 0.4164, 0.1229, 0.9115], ["H", "2i", 0.4276, 0.939, 0.6007], ["H", "2i", 0.4406, 0.1619, 0.1658], ["H", "2i", 0.4427, 0.3446, 0.2507], ["H", "2i", 0.4689, 0.6692, 0.2853], ["H", "2i", 0.4484, 0.8646, 0.3611], ["Cl", "2i", 0.19, 1.0011, 0.1589], ["F", "2i", 0.1721, 0.1875, 0.497], ["F", "2i", 0.1461, 0.5628, 0.4497], ["F", "2i", 0.1637, 0.6123, 0.2049]], "relaxed_in": "r²SCAN+rVV10", "starting_structure": "a measured one from the Crystallography Open Database"}, "ground_state": {"method": "r²SCAN+rVV10", "program": "dft", "energy_above_hull_meV_per_atom": 191, "magnetic_order": "none"}, "notes_on_the_results": {"notes": ["Electrons, whose edge lies at the zone-boundary point k = (0, 0, 0.5): 4.95 mₑ along c, 69 at 13° from a and 540 at 5° from the normal to the ac plane, with a harmonic mean of 13.7. Their density-of-states mass, with all bands and valleys, is 12.1 mₑ. At the edge's own wavevector, the next band lies 1.61 eV higher. Among the states within 0.1 eV of the edge, that vertical distance falls to about 1.41 eV.", "Holes, whose edge lies at the zone-boundary point k = (0.5, 0, 0): 110 mₑ at 2° from a, 1200 at 4° from the normal to the ab plane and 10000 normal to the ac plane, with a harmonic mean of 300. Their density-of-states mass, with all bands and valleys, is 21.1 mₑ. At the edge's own wavevector, the next band lies 0.32 eV lower. Among the states within 0.1 eV of the edge, that vertical distance falls to about 0.17 eV.", "The remaining notes are on the crystal's structure and ground state.", "Its volume ends 6% smaller than in the measured structure from which it began. The calculation leaves out thermal and zero-point expansion."], "on_the_method": {"known_error": "We have no test on crystals of molecules or on bands as narrow as its electrons' and holes', whose masses depend strongly on the functional, and whose real carriers often hop as small polarons."}}, "run_times": {"this_property": ["r²SCAN+rVV10 single point with band energies, 4 runs (55 atoms, 3×3×3 k-mesh): from 20 s (bands at 61 k-points) to 32 s (bands at 320 k-points) on 16 vCPUs, summing to 1.8 min.", "BoltzTraP2, band interpolation and Boltzmann transport (55 atoms, 4 bands, 327 irreducible k-points): 3 s on 4 vCPUs (AMD EPYC).", "Together these used 28 vCPU-minutes."]}}